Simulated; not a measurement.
{"property": "hyperfine couplings of a paramagnetic defect, as ESR and ENDOR would see them", "host": "β-Ga₂O₃", "formula": "Ga2O3", "defect": "Fe on a site of Ga next to In on a site of Ga", "symbol": "Fe_Ga–In_Ga", "charge": 1, "spin_S": "2", "lies_on": "site 2 of Ga's 2 kinds (6 O at a mean 2.00 Å in the crystal) and site 2 of Ga's 2 kinds (6 O at a mean 2.00 Å in the crystal)", "method": "Every coupling is calculated by DFT, and not measured, in the plane-wave PAW program VASP 6.6.1 (a patched build), with the tensors as in Szász, Hornos, Marsman and Gali (Phys. Rev. B 88, 075202). Each is under its method's name: the screened hybrid HSE06; DD-PBE0, an unscreened hybrid with a share of 1/ε∞ = 0.265 of exact exchange (with ε∞ from r²SCAN in our DFT code); the meta-GGA r²SCAN; or the GGA PBEsol. With less exact exchange a trapped carrier tends to spread further. The cell has 170 sites, on r²SCAN's lattice from our DFT code, with the Γ point alone, a cutoff of 405 eV and the PAW files Fe_pv, Ga_d_GW, In_d and O. The starting structure and the spin came from an earlier search over sites, shapes and spins, in r²SCAN and HSE06 in our DFT code. HSE06 relaxed it at that spin, aiming at forces under 0.05 eV/Å. Each method was then made self-consistent at that one structure and spin, from HSE06's orbitals. The contact term includes VASP's perturbative term for the core's polarisation at Fe and O, which VASP finds with a GGA's potential in every method. It leaves out the frozen core's polarisation at Ga and In. No zero-field splitting is given, since this method can't give one for spins on heavier atoms or on separate anions. The calculation is scalar-relativistic, with no spin–orbit coupling, and so has no g shift and no orbital term. It has no vibrations either. Nuclear spins, moments and abundances are from EasySpin's table, after Stone (IAEA INDC(NDS)-0658 and 0650).", "lab_check": "For transition-metal guests' own nuclei, the method missed its check against 28 measured couplings: HSE06's median error in a coupling's size was 39%, with 8 within 30%. DD-PBE0's was 39%, r²SCAN's 51% and PBEsol's 48%. Even the 16 d³ and d⁵ ions of V to Fe, which have little orbital moment, were all too small in size in HSE06, by 30 to 57%. The 5 d⁷ and d⁸ ions of Co, Ni and Cu, whose orbital term is left out, were all too large, by 15 to 216%. For nuclei other than transition-metal guests' own, the method passed its check against 73 measured couplings of 45 centres: HSE06's median error in a coupling's size was 7%, with 65 within 30%. DD-PBE0's was 7%, r²SCAN's 10% and PBEsol's 19%. HSE06's median error in 16 measured quadrupole couplings' sizes was 8%, and 58 of 71 centres had the point group of their source's model. Signs weren't checked, and many of the measured values were read from abstracts or from others' tables. Another 8 measured centres have no finished calculation.", "known_error": "In tests in HSE06 on a few centres, the largest coupling of the atom with the most spin changed by up to 7% in a cell twice as large (5 centres, in SiC, AlN, Si₃N₄ and HfO₂), by up to 3% with a higher cutoff and finer grids (9 centres), and by under 1% when relaxed further (10). In the first two of those tests, weaker couplings changed by up to 11% and 6%. All of those were at the Γ point. For five more centres in smaller cells of InGaZnO₄, In₂O₃ and ZnO, three of them at a mean-value point, the higher cutoff and finer grids changed none by over 4%. In narrower gaps the spin reaches further, and the errors are larger: for Se⁺ in Si, in PBEsol, 512 sites on a mesh changed the nearest Si's coupling by about 20%, and a weaker one by over a factor of two. Each PAW file was tested on a few small radicals or free ions, against all-electron X2C in PySCF in the same functional, with the coupling's operator by our own code. Each isotope below has VASP's error in a for the worst test with s-like spin, and for the worst with pure p or d spin, whose a comes from polarisation alone, where there was such a test. Those errors are percentages of the all-electron HSE06 value, and a positive one lies on the side away from zero. With p or d spin, much of r²SCAN's and PBEsol's difference from HSE06 in a is this error in the core's treatment, so b and the atoms' spins compare the functionals more fairly. The field gradients weren't tested in that way. Quadrupole couplings of B, Zn, Ga, Ge and In may be somewhat off. Searching 61 defects again, with three times the random moves, found a lower state at 7 of their 183 stable charges (4%).", "definitions": "Couplings are for H = S·A·I, with the state's whole spin S, and include the sign of the isotope's magnetic moment. The isotropic part a is the contact term. The axial part b is half of the dipolar principal value of largest size, so an axial tensor has a + 2b along its axis and a − b across it. At g = 2, 28.0 MHz splits a line by 1 mT. Vzz is the electric field gradient's principal value of largest size, and η is |Vxx − Vyy|/|Vzz|. In the methods other than HSE06, b and Vzz are from the principal values whose axes lie nearest to HSE06's. An atom's spin is the net spin, in electrons, of all the space that is nearer to it than to any other atom, so a vacancy's is shared among its neighbours. The parts by angular momentum are those within its PAW sphere, which misses much of a diffuse orbital and can take in some of a neighbour's. Places are in Å from the defect's middle. They and the axes are in the Cartesian frame of the primitive cell below. A small v is a vacancy.", "notes": ["Another state, with S = 1, was relaxed too, and in HSE06 lies 0.07 eV above this one, which is too close to tell which is the ground state.", "Spin lies in the d shell of Fe. Except in high-spin d⁵ and octahedral d³, the missing orbital term can change its couplings by up to a factor of three, or even their sign."], "structure_in_HSE06": {"in_words": "One Fe lies on a 6-fold site of Ga, with 6 O at 1.82 to 2.10 Å. One In lies on a 6-fold site of Ga, with 6 O at 2.06 to 2.21 Å. Those two atoms are 3.12 Å apart.", "atoms_as_element_x_y_z_spin": ["Fe -0.01 1.56 0.02 3.65", "In 0.01 -1.56 -0.02 0.00", "O 0.36 0.24 -1.18 0.03", "O 0.33 2.97 -1.14 0.05", "O -0.16 2.94 1.34 -0.03", "O -1.94 1.49 -0.35 0.14", "O -0.13 0.14 1.40 0.00", "O -2.02 -1.53 -0.39 0.00", "O 0.43 -3.20 -1.23 0.00", "O 1.98 1.51 0.70 0.10", "O 2.01 -1.51 0.72 0.00", "O -0.12 -3.15 1.45 0.00"]}, "spin_on_all_atoms_by_element": {"HSE06": {"Fe": 3.65, "Ga": 0.04, "In": 0.0, "O": 0.31}, "DD-PBE0": {"Fe": 3.67, "Ga": 0.04, "In": 0.0, "O": 0.29}, "r²SCAN": {"Fe": 3.45, "Ga": 0.04, "In": 0.01, "O": 0.5}, "PBEsol": {"Fe": 3.2, "Ga": 0.06, "In": 0.01, "O": 0.74}}, "isotopes": {"⁵⁷Fe": {"I": "1/2", "γ/2π_MHz/T": 1.379, "natural_abundance_percent": 2.119, "tests_on_radicals": {"with pure d spin": {"all_electron_a_in_HSE06_MHz": -40.0, "VASP's_error_percent": {"HSE06": -3, "r²SCAN": 23, "PBEsol": 2}}}}, "¹¹⁵In": {"I": "9/2", "γ/2π_MHz/T": 9.386, "Q_barn": 0.77, "natural_abundance_percent": 95.71, "tests_on_radicals": {"with s-like spin": {"all_electron_a_in_HSE06_MHz": 3007, "VASP's_error_percent": {"HSE06": -3, "r²SCAN": 0, "PBEsol": 1}}, "with pure p spin": {"all_electron_a_in_HSE06_MHz": -489, "VASP's_error_percent": {"HSE06": -3, "r²SCAN": 2, "PBEsol": -2}}, "VASP's_error_in_b_in_HSE06_percent": 0}}, "¹⁷O": {"I": "5/2", "γ/2π_MHz/T": -5.774, "Q_barn": -0.0256, "natural_abundance_percent": 0.038, "tests_on_radicals": {"with s-like spin": {"all_electron_a_in_HSE06_MHz": -275, "VASP's_error_percent": {"HSE06": 3, "r²SCAN": 15, "PBEsol": 6}}, "with pure p spin": {"all_electron_a_in_HSE06_MHz": -58.8, "VASP's_error_percent": {"HSE06": 5, "r²SCAN": 69, "PBEsol": 19}}, "VASP's_error_in_b_in_HSE06_percent": 2}}, "⁶⁹Ga": {"I": "3/2", "γ/2π_MHz/T": 10.248, "Q_barn": 0.171, "natural_abundance_percent": 60.108, "tests_on_radicals": {"with s-like spin": {"all_electron_a_in_HSE06_MHz": 1783, "VASP's_error_percent": {"HSE06": -1, "r²SCAN": -3, "PBEsol": 0}}, "with pure p spin": {"all_electron_a_in_HSE06_MHz": -310, "VASP's_error_percent": {"HSE06": 22, "r²SCAN": 31, "PBEsol": 5}}, "VASP's_error_in_b_in_HSE06_percent": -2}}}, "about_the_shells": "No symmetry was imposed on the runs. The approximate point group has those of the crystal's operations that keep the nearby atoms within 0.07 Å (0.2 Å in a flexible network, if its bonds match), and the main spins and their couplings within 15%, in HSE06 or on a mesh if one was run. Spins and tensors are averaged over it, since the supercell and its k-point often have less symmetry than the defect. Where they split like nuclei by more than that, the group found is too low. A shell is the nuclei of one element that lie about as far from the defect's middle and whose principal values match within about 5% of the largest, by symmetry or by chance. Its values are their mean, and its place, neighbours and axis are those of one of them. Only the defect's own atoms, those with the most spin and the most strongly coupled are given, and none that lies nearly as close to the defect's image in the next cell. The values are for one frozen structure, whose spin can be gathered on fewer atoms than ESR finds. A real centre that hops or tunnels between like distortions shows their average, and one on another of the host's sites may differ.", "approximate_point_group": "C1", "shells": [{"nucleus": "⁵⁷Fe", "count": 1, "role": "the defect's own and the one with the most spin in HSE06", "place_Å": "-0.01 1.56 0.02", "neighbours": "6 O at 1.82 to 2.10 Å", "spin_on_each_atom": {"HSE06": 3.647, "DD-PBE0": 3.668, "r²SCAN": 3.449, "PBEsol": 3.201}, "spin_in_its_sphere_in_HSE06": {"s": 0.017, "p": 0.026, "d": 3.581}, "isotropic_a_MHz": {"HSE06": -17.0, "DD-PBE0": -17.3, "r²SCAN": -14.1, "PBEsol": -14.4}, "core's_part_of_a_in_HSE06_MHz": -31.5, "axial_b_MHz": {"HSE06": 3.13, "DD-PBE0": 3.12, "r²SCAN": 3.29, "PBEsol": 3.61}, "principal_values_in_HSE06_MHz": [-21.8, -18.6, -10.8], "axis_of_b_in_HSE06": "0.98 0.01 0.20"}, {"nucleus": "¹¹⁵In", "count": 1, "role": "the defect's own", "place_Å": "0.01 -1.56 -0.02", "from_the_nearest_atom_with_the_most_spin_Å": 3.12, "neighbours": "6 O at 2.06 to 2.21 Å", "spin_on_each_atom": {"HSE06": 0.004, "DD-PBE0": 0.004, "r²SCAN": 0.005, "PBEsol": 0.007}, "spin_in_its_sphere_in_HSE06": {"s": 0.003, "p": 0.002}, "isotropic_a_MHz": {"HSE06": 18.5, "DD-PBE0": 18.4, "r²SCAN": 17.9, "PBEsol": 19.9}, "axial_b_MHz": {"HSE06": 1.14, "DD-PBE0": 1.13, "r²SCAN": 1.17, "PBEsol": 1.4}, "principal_values_in_HSE06_MHz": [20.8, 17.6, 17.1], "axis_of_b_in_HSE06": "0.02 1.00 -0.04", "quadrupole_coupling_eQVzz/h_MHz": {"HSE06": 168, "DD-PBE0": 168, "r²SCAN": 158, "PBEsol": 157}, "η_in_HSE06": 0.3}, {"nucleus": "¹⁷O", "count": 1, "place_Å": "-1.94 1.49 -0.35", "from_the_nearest_atom_with_the_most_spin_Å": 1.97, "neighbours": "2 Ga at 1.84 Å and 1 Fe at 1.97 Å", "spin_on_each_atom": {"HSE06": 0.141, "DD-PBE0": 0.139, "r²SCAN": 0.16, "PBEsol": 0.179}, "spin_in_its_sphere_in_HSE06": {"s": 0.012, "p": 0.113}, "isotropic_a_MHz": {"HSE06": -24.3, "DD-PBE0": -24.3, "r²SCAN": -27.0, "PBEsol": -25.1}, "core's_part_of_a_in_HSE06_MHz": 4.51, "axial_b_MHz": {"HSE06": -3.07, "DD-PBE0": -3.11, "r²SCAN": -2.76, "PBEsol": -2.11}, "principal_values_in_HSE06_MHz": [-30.4, -23.4, -19.0], "axis_of_b_in_HSE06": "0.98 0.02 0.20", "quadrupole_coupling_eQVzz/h_MHz": {"HSE06": 6.01, "DD-PBE0": 6.02, "r²SCAN": 5.64, "PBEsol": 5.36}, "η_in_HSE06": 0.05}, {"nucleus": "¹⁷O", "count": 1, "place_Å": "1.98 1.51 0.70", "from_the_nearest_atom_with_the_most_spin_Å": 2.1, "neighbours": "3 Ga at 1.86 to 2.07 Å and 1 Fe at 2.10 Å", "spin_on_each_atom": {"HSE06": 0.098, "DD-PBE0": 0.097, "r²SCAN": 0.106, "PBEsol": 0.11}, "spin_in_its_sphere_in_HSE06": {"s": 0.007, "p": 0.082}, "isotropic_a_MHz": {"HSE06": -13.1, "DD-PBE0": -13.2, "r²SCAN": -14.7, "PBEsol": -12.8}, "core's_part_of_a_in_HSE06_MHz": 3.42, "axial_b_MHz": {"HSE06": -4.53, "DD-PBE0": -4.51, "r²SCAN": -4.66, "PBEsol": -4.49}, "principal_values_in_HSE06_MHz": [-22.2, -8.72, -8.47], "axis_of_b_in_HSE06": "0.92 -0.02 0.39", "quadrupole_coupling_eQVzz/h_MHz": {"HSE06": -2.41, "DD-PBE0": -2.41, "r²SCAN": -2.33, "PBEsol": -2.43}, "η_in_HSE06": 0.26}, {"nucleus": "¹⁷O", "count": 1, "place_Å": "0.33 2.97 -1.14", "from_the_nearest_atom_with_the_most_spin_Å": 1.85, "neighbours": "1 Fe at 1.85 Å and 2 Ga at 1.88 to 2.01 Å", "spin_on_each_atom": {"HSE06": 0.047, "DD-PBE0": 0.042, "r²SCAN": 0.095, "PBEsol": 0.137}, "spin_in_its_sphere_in_HSE06": {"s": 0.004, "p": 0.031}, "isotropic_a_MHz": {"HSE06": -8.96, "DD-PBE0": -8.92, "r²SCAN": -11.3, "PBEsol": -8.76}, "core's_part_of_a_in_HSE06_MHz": 1.47, "axial_b_MHz": {"HSE06": -3.19, "DD-PBE0": -3.18, "r²SCAN": -3.21, "PBEsol": -3.68}, "principal_values_in_HSE06_MHz": [-15.3, -8.69, -2.86], "quadrupole_coupling_eQVzz/h_MHz": {"HSE06": 5.49, "DD-PBE0": 5.53, "r²SCAN": 4.85, "PBEsol": 4.38}, "η_in_HSE06": 0.8}, {"nucleus": "¹⁷O", "count": 1, "place_Å": "0.36 0.24 -1.18", "from_the_nearest_atom_with_the_most_spin_Å": 1.82, "neighbours": "1 Fe at 1.82 Å, 1 Ga at 1.89 Å and 1 In at 2.17 Å", "spin_on_each_atom": {"HSE06": 0.032, "DD-PBE0": 0.026, "r²SCAN": 0.079, "PBEsol": 0.131}, "spin_in_its_sphere_in_HSE06": {"s": 0.003, "p": 0.018}, "isotropic_a_MHz": {"HSE06": -7.27, "DD-PBE0": -7.25, "r²SCAN": -8.69, "PBEsol": -6.2}, "core's_part_of_a_in_HSE06_MHz": 0.94, "axial_b_MHz": {"HSE06": 4.56, "DD-PBE0": 4.63, "r²SCAN": 3.89, "PBEsol": 3.65}, "principal_values_in_HSE06_MHz": [-14.3, -9.37, 1.86], "axis_of_b_in_HSE06": "-0.30 0.86 0.41", "quadrupole_coupling_eQVzz/h_MHz": {"HSE06": -5.86, "DD-PBE0": -5.93, "r²SCAN": -5.18, "PBEsol": -4.42}, "η_in_HSE06": 0.8}, {"nucleus": "⁶⁹Ga", "count": 1, "place_Å": "0.01 4.59 0.01", "from_the_nearest_atom_with_the_most_spin_Å": 3.03, "neighbours": "6 O at 1.91 to 2.13 Å", "spin_on_each_atom": {"HSE06": 0.005, "DD-PBE0": 0.004, "r²SCAN": 0.005, "PBEsol": 0.006}, "spin_in_its_sphere_in_HSE06": {"s": 0.003, "p": 0.003}, "isotropic_a_MHz": {"HSE06": 10.8, "DD-PBE0": 10.9, "r²SCAN": 10.2, "PBEsol": 10.7}, "axial_b_MHz": {"HSE06": 1.01, "DD-PBE0": 1.01, "r²SCAN": 1.01, "PBEsol": 1.09}, "principal_values_in_HSE06_MHz": [12.8, 9.88, 9.61], "axis_of_b_in_HSE06": "0.01 1.00 -0.01", "quadrupole_coupling_eQVzz/h_MHz": {"HSE06": 13.5, "DD-PBE0": 13.6, "r²SCAN": 12.8, "PBEsol": 12.5}, "η_in_HSE06": 0.6}, {"nucleus": "⁶⁹Ga", "count": 1, "place_Å": "-0.11 0.02 -3.00", "from_the_nearest_atom_with_the_most_spin_Å": 3.39, "neighbours": "4 O at 1.82 to 1.89 Å", "spin_on_each_atom": {"HSE06": 0.005, "DD-PBE0": 0.005, "r²SCAN": 0.006, "PBEsol": 0.007}, "spin_in_its_sphere_in_HSE06": {"s": 0.002, "p": 0.003, "d": 0.001}, "isotropic_a_MHz": {"HSE06": 8.45, "DD-PBE0": 8.49, "r²SCAN": 8.12, "PBEsol": 7.55}, "axial_b_MHz": {"HSE06": 0.88, "DD-PBE0": 0.87, "r²SCAN": 0.99, "PBEsol": 1.16}, "principal_values_in_HSE06_MHz": [10.2, 7.61, 7.52], "axis_of_b_in_HSE06": "0.13 0.27 0.95", "quadrupole_coupling_eQVzz/h_MHz": {"HSE06": 23.5, "DD-PBE0": 23.6, "r²SCAN": 22.6, "PBEsol": 22.4}, "η_in_HSE06": 0.37}], "agreement_between_methods": {"about": "Each is against HSE06. The overlap is 1 − Σ|s − s′|/Σ(|s| + |s′|) over all atoms, and is 1 where their spins are the same. The counts and the mean are over the shells above that have a principal value of 5 MHz or more in HSE06, and the mean is of the changes' sizes, in the principal value whose axis lies nearest to that of HSE06's largest. DD-PBE0 has nearly HSE06's share of exact exchange in this host, so their agreement is little test.", "DD-PBE0": {"overlap_of_the_atoms'_spins": 0.99, "shells_with_the_same_sign_of_a": "8 of 8", "same_strongest_shell": true, "mean_change_in_the_largest_principal_value_percent": 0}, "r²SCAN": {"overlap_of_the_atoms'_spins": 0.95, "shells_with_the_same_sign_of_a": "8 of 8", "same_strongest_shell": true, "mean_change_in_the_largest_principal_value_percent": 7}, "PBEsol": {"overlap_of_the_atoms'_spins": 0.89, "shells_with_the_same_sign_of_a": "8 of 8", "same_strongest_shell": true, "mean_change_in_the_largest_principal_value_percent": 5}}, "host_crystal": {"space_group": "C2/m", "primitive_cell_Å": ["0.0000 3.0398 0.0000", "-1.3888 0.0000 5.6410", "6.1283 -1.5199 0.0022"], "supercell_matrix": [[-2, -2, -1], [-4, 1, 0], [1, -1, -2]], "nearest_image_Å": 12.6}, "run_times": ["a rough start in PBEsol or PBEsol+U, an HSE06 relaxation, and the couplings in HSE06 and then in the three other methods, in VASP (170 atoms): 13,003 s on 32 vCPUs (AMD EPYC).", "a rough start in PBEsol or PBEsol+U and an HSE06 relaxation of the other state, in VASP (170 atoms): 5,198 s on 32 vCPUs (Intel Xeon)."]}